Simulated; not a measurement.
{"formula": "CsSmMo2O8", "space_group": "P-3m1", "property": "electric field gradients and quadrupole couplings", "method": {"name": "r²SCAN", "program": "our DFT code", "known_error": "In our tests on 74 crystals, 83 quadrupole couplings of various elements lay typically 10% from the measured ones, and within 25% four times in five, though small ones can be far off."}, "notes": ["The gradients are for atoms at rest. Vzz is the tensor's principal value of largest size. A coupling is the size of eQVzz/h, for the isotope's tabulated quadrupole moment Q (Stone, IAEA, INDC(NDS)-0833, 2021). A site's number counts its element's sites in the structure's order.", "Any hyperfine field from the 4f moments of Sm is left out.", "The remaining notes are on the crystal's structure and ground state.", "Sm is calculated as trivalent, with its 4f electrons held in the core, so their moment and levels are left out. Its PAW file is pslibrary's, regenerated with an added f projector that was set by agreement with VASP.", "Sm's empty 4f level may really lie below the conduction band, and narrow the gap.", "The gap in r²SCAN is usually too narrow, unless a real 4f level lies inside it."], "values": {"sites": {"Cs": {"Vzz_1e21_V_per_m2": -4.7, "asymmetry": 0.0, "isotope": "133Cs", "quadrupole_coupling_size_MHz": 0.39, "highest_NQR_line_MHz": 0.083}, "Sm": {"Vzz_1e21_V_per_m2": null}, "Mo": {"Vzz_1e21_V_per_m2": 1.3, "asymmetry": 0.0, "isotope": "95Mo", "quadrupole_coupling_size_MHz": 0.694, "highest_NQR_line_MHz": 0.208}, "O1": {"Vzz_1e21_V_per_m2": 0.38, "asymmetry": 0.0, "Vzz_axis": "along c (towards a neighbouring Mo)", "isotope": "17O", "quadrupole_coupling_size_MHz": 0.233, "highest_NQR_line_MHz": 0.07}, "O2": {"Vzz_1e21_V_per_m2": 2.26, "asymmetry": 0.51, "Vzz_axis": "towards a neighbouring Mo", "isotope": "17O", "quadrupole_coupling_size_MHz": 1.4, "highest_NQR_line_MHz": 0.402}}}, "structure": {"cell": {"a": 6.074, "c": 8.254}, "sites": [["Cs", "1a", 0, 0, 0], ["Sm", "1b", 0, 0, 0.5], ["Mo", "2d", "1/3", "2/3", 0.2581], ["O", "2d", "1/3", "2/3", 0.0495], ["O", "6i", 0.173, 0.827, 0.3276]], "relaxed_in": "r²SCAN", "starting_structure": "a calculated one from the Open Quantum Materials Database"}, "ground_state": {"method": "r²SCAN", "program": "our DFT code", "energy_above_hull_meV_per_atom": 39, "magnetic_order_without_4f_moments": "none"}, "notes_on_the_results": {"notes": ["In 10²¹ V/m², Vzz comes out as −7.88 (asymmetry 0.00) at Sm. That isn't given as a value, since the 4f electrons are frozen as a round shell, which leaves out their own gradient.", "By Löwdin's projections, O1's p orbital along the axis of Vzz holds 1.53 electrons, and the two across it 1.59 each on average; O2's p orbital along the axis of Vzz holds 1.55 electrons, and the two across it 1.66 each on average. These counts move charge from anions to cations, so they compare only between sites with like neighbours, and to about 0.03 electron. In our tests an imbalance of under 0.2 electron followed the gradient poorly.", "The remaining notes are on the crystal's structure and ground state.", "The crystal lies 39 meV per atom above another structure of this formula, one from the Materials Project in space group P2/c."]}, "run_times": {"this_property": ["Our DFT code, r²SCAN single point with electric field gradients (12 atoms, 144 k-points): 11 s on 4 vCPUs (Intel Xeon).", "Our DFT code, r²SCAN single point (12 atoms, 144 k-points): 21 s on 4 vCPUs (Intel Xeon).", "Together these used 2.1 vCPU-minutes."]}}